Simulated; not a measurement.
{"series": "The resistivity of foreign atoms on the Au site 2e (number 2) of AuAl", "what_changes": "the foreign element", "about": "These values are gathered from the members' own records, and the series may have further members that aren't given here. A pair of members is compared in the methods that have both. The methods disagree on it if two put it in opposite orders, each by more than any stated margin, and it's otherwise too close to tell if one is within that margin. Signs are counted likewise. A percentage is null where the mean size is within the margin. Agreement between methods doesn't show that they're right.", "quantities": [{"quantity": "the added resistivity in the dilute limit, in µΩ·cm per at.%, as a mean over directions", "methods_and_checks": ["The cold residual resistivity of a lone relaxed defect, by plane-wave PAW DFT, with no spin–orbit coupling. This method passed its lab check on elemental metals. The main method differed from the measured residual resistivities of 67 solutes and vacancies, in 12 elemental metals, by 30% on average, where our limit for passing is 35%. The 6 vacancies were off by a factor of 1.6 on average (5 too high), and the 12 solutes in cobalt by a factor of 1.6 on average (11 too low). The worst was a magnetic solute, too low by a factor of 4.9 in r²SCAN, but within a quarter in three other functionals. The main method differed from 6 less certain values, among them Ru's only two, by a factor of 2.3 on average. We found no measurement for Rh, Ir or a compound."], "members": [{"member": "C near the Au site 2e (number 2), with its atom gone and one or more others displaced", "note": "A host atom has moved 1.94 Å from its site, so the method is less reliable for it. ", "r²SCAN": 26.0, "PBEsol": 24.9, "RPBE": 25.1, "LAK": 26.3}, {"member": "N begun on the Au site 2e (number 2), with a host atom displaced", "note": "A host atom has moved 1.60 Å from its site, so the name says only how the defect began, and the method is less reliable for it.", "r²SCAN": 28.9, "PBEsol": 27.4, "RPBE": 26.7, "LAK": 28.9}, {"member": "O bound to a vacancy on the Au site 2e (number 2)", "r²SCAN": 19.3, "PBEsol": 18.4, "RPBE": 18.0, "LAK": 19.2}, {"member": "Cl bound to a vacancy on the Au site 2e (number 2)", "r²SCAN": 22.4, "PBEsol": 21.9, "RPBE": 21.5, "LAK": 22.2}], "agreement": {"margin": 0.1, "all methods": {"on_each_member's_sign": {"agree": 4, "disagree": 0}, "on_each_pair's_order": {"agree": 6, "disagree": 0}}, "PBEsol against r²SCAN": {"on_each_member's_sign": {"agree": 4, "disagree": 0}, "on_each_pair's_order": {"agree": 6, "disagree": 0}, "mean_difference": -1.0, "mean_absolute_difference_as_percent_of_the_mean_size": 4.1, "mean_absolute_difference_in_changes_between_members_as_percent_of_their_mean_size": 9.9}, "RPBE against r²SCAN": {"on_each_member's_sign": {"agree": 4, "disagree": 0}, "on_each_pair's_order": {"agree": 6, "disagree": 0}, "mean_difference": -1.32, "mean_absolute_difference_as_percent_of_the_mean_size": 5.5, "mean_absolute_difference_in_changes_between_members_as_percent_of_their_mean_size": 13.3}, "LAK against r²SCAN": {"on_each_member's_sign": {"agree": 4, "disagree": 0}, "on_each_pair's_order": {"agree": 6, "disagree": 0}, "mean_difference": 0.0, "mean_absolute_difference_as_percent_of_the_mean_size": 0.6, "mean_absolute_difference_in_changes_between_members_as_percent_of_their_mean_size": 4.9}}}]}